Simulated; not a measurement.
{"fragment": "AlH2(iPr-amd)", "formula": "AlC8H19N2", "abbreviations": {"iPr-amd": "N,N'-diisopropylacetamidinate, C8H17N2"}, "face": "NiAl(100)", "about": "Part of a network of reactions for the thermal atomic layer deposition of NiAl on itself. The slab was cut from the crystal at rev-vdW-DF2's lattice (a = 2.881 Å), and is 8.6 Å thick, with its lowest 57% of atoms held and Al outermost. In rev-vdW-DF2 its surface energy is 26% above that of the lowest face that was tried, (110), at chemical potentials midway between those of the film's equilibria with its two neighbouring solids. In rev-vdW-DF2's tests of this slab with Cl, CO and an adatom, a finer k-mesh than the energies' moved an energy of adsorption by up to 0.02 eV (1.4%), a wider cell (where the site was the same) by 0.007 eV (0.4%), and more held layers by 0.03 eV (1.9%), where the percentages are of those energies' mean size.", "method": "Plane-wave PAW DFT. rev-vdW-DF2 made the structures and vibrations, from starts that learned potentials proposed, and r²SCAN+rVV10, optB88-vdW and RPBE are single points on those structures. optB88-vdW is close kin to rev-vdW-DF2, so their agreement shows little, and RPBE has no dispersion, so it binds large fragments too weakly. A star marks what is adsorbed. Each fragment is alone in its cell on a clean face, where a film that grows is crowded and rough. Energies are electronic, with no zero-point energy unless they say so. The slab is Al72Ni54, with its lowest 72 atoms held, in a cell of 1.49 nm² by 27.5 Å, with a dipole correction. Its k-mesh is 2×2 shifted for structures and 3×3 shifted for energies, which are extrapolated from a Gaussian smearing of 0.2 eV. Each energy had a search for lower electronic states. rev-vdW-DF2's also tested for a magnet, and the other methods have spin only where it found one. Free molecules and solids were relaxed in rev-vdW-DF2 too, in cells and meshes of their own, and each method has one cutoff for them and the slab. Atoms count as bonded within 1.22 times the sum of their covalent radii plus 0.1 Å, and hollows of different stacking aren't told apart. Wavenumbers are with the slab held still, so by the reduced mass the stretch of a bond to one of its atoms is too low, by up to about half where that atom is much the lighter.", "search": "The learned potential PET-MAD relaxed 112 starts, which were made by docking it at random sites. It then tried 96 changes to the lowest. Another learned potential relaxed 144 more starts. DFT relaxed 5 of the proposed structures. Its state came from none of those searches' starts, but from a second search or a saddle's descent.", "known_errors": ["Against 9 binding energies of H, O and small molecules on Ru, Rh and Ir, derived from measurements, the mean absolute error was 0.33 eV (29% of the mean size) in rev-vdW-DF2, 0.49 (43%) in r²SCAN+rVV10, 0.33 (29%) in optB88-vdW and 0.29 (25%) in RPBE. In rev-vdW-DF2, all of them were too strong. RPBE's error is mostly that of NH₃ and two alkanes, which it binds too weakly or not at all. In rev-vdW-DF2, 7 differences between them of over 0.2 eV (0.61 on average) were 25% off, and 100% had the right sign. So rev-vdW-DF2 missed our pass mark (0.2 eV and 25%, with differences under 50% off and 85% right in sign). Trends between faces are barely tested. No measured case had a halogen, a precursor or a large ligand, or was on Mo or a compound.", "In all 26 whole reactions that were checked against tabulated enthalpies (of metal halides, carbonyls and RuO₄), all four methods put the way from the gaseous precursor to the film too far uphill, by a mean 1.6 to 1.9 eV a molecule (47% to 57% of the mean size). Their spread doesn't show this error, and how it's shared among the steps is unknown.", "A random 75 early fragments were searched again, about three times as hard and from another seed. In rev-vdW-DF2 that found a state over 0.1 eV lower (3% of a mean formation energy) in 6 of them, by at most 0.8 eV. The larger ones among them had had about 50 to 65 starts on PET-MAD, where later ones have 112."], "first_starts_that_became_something_else_on_PET-MAD": {"AlH(iPr-amd)* + H*": 10, "Al(iPr-amd)* + 2 H*": 2, "AlH* + iPr-amd* + H*": 1}, "adsorption_energy_eV": {"reaction": "AlH2(iPr-amd)(g) → AlH2(iPr-amd)*", "rev-vdW-DF2": -3.05, "r²SCAN+rVV10": -3.36, "optB88-vdW": -3.15, "RPBE": -0.83, "range": "2.53 eV, 97% of their mean size (0.31 eV without RPBE)", "signs": "agree"}, "formation_energy_eV": {"reaction": "Al(solid) + 8 CH4(g) + 2 NH3(g) → AlH2(iPr-amd)* + 9.5 H2(g)", "rev-vdW-DF2": 3.17, "r²SCAN+rVV10": 3.81, "optB88-vdW": 2.78, "RPBE": 7.11, "range": "4.33 eV, 103% of their mean size (1.03 eV without RPBE)", "signs": "agree"}, "desorption": {"about": "Whole, by detailed balance with an ideal gas, assuming that every collision sticks with no barrier, on 15 sites a nm². It may react sooner. The adsorbate's atoms vibrate harmonically on a rigid slab, with imaginary modes and those under 50 cm⁻¹ raised to that, which understates the entropy of what is loosely bound.", "°C": [200, 300, 400], "rev-vdW-DF2_zero_point_change_on_adsorbing_eV": -0.03, "free_energy_of_adsorption_at_10_Pa_eV": {"rev-vdW-DF2": [-1.42, -1.08, -0.74], "r²SCAN+rVV10": [-1.74, -1.39, -1.05], "optB88-vdW": [-1.53, -1.18, -0.84]}, "log10_rate_constant_per_s": {"rev-vdW-DF2": [-11.4, -5.7, -1.8], "r²SCAN+rVV10": [-14.7, -8.5, -4.2], "optB88-vdW": [-12.5, -6.7, -2.6], "range": [3.3, 2.8, 2.4]}, "unbound_at_this_structure_or_too_weakly_bound_for_a_rate_in": ["RPBE"]}, "in_rev-vdW-DF2": {"bonded": "Al to 3 Al; C to 1 Al; N to 2 Al; N to 1 Al; H to 1 Al", "bonds_to_the_slab_Å": {"Al1–Al(s)": [2.54, 2.89, 3.01], "C6–Al(s)": [2.12], "N7–Al(s)": [2.02, 2.12], "N18–Al(s)": [2.04], "H29–Al(s)": [1.72]}, "own_bonds_Å": {"C2–C6": 1.53, "C6–N7": 1.55, "N7–C8": 1.52, "C8–C10": 1.53, "C8–C14": 1.53, "Al1–N18": 2.02, "C6–N18": 1.52, "N18–C19": 1.52, "C19–C21": 1.54, "C19–C25": 1.53, "Al1–H29": 1.79, "Al1–H30": 1.6}, "bader_charge_e": "not given, as its basins were doubtful", "work_function_eV": {"clean": 4.24, "with_it": 3.65}, "largest_move_of_a_slab_atom_Å": 0.27, "wavenumbers_cm-1": "74 88 101 104 123 147 162 168 178 205 210 220 224 238 247 255 261 293 309 339 353 399 417 430 440 455 497 524 555 594 666 672 709 765 819 830 882 889 898 906 918 920 1014 1043 1051 1076 1090 1093 1102 1113 1139 1154 1289 1297 1303 1319 1339 1342 1357 1361 1370 1393 1409 1415 1423 1426 1430 1437 1437 1440 1452 1462 1816 2885 2890 2898 2915 2916 2954 2954 2960 2970 2972 2983 2984 3004 3016 3019 3053 3063", "poses_and_their_eV_above_it_on_the_structures_mesh": [["Al to 3 Al; C to 1 Al; N to 2 Al; N to 1 Al; H to 1 Al", 0.0], ["Al to 1 Al; C to 1 Al; N to 1 Al (×2); H to 1 Al", 0.23], ["Al to 1 Al; C to 1 Al; N to 1 Al (×2); H to 1 Al", 0.32], ["Al to 4 Al and 1 Ni; N to 1 Al; H to 1 Al (×2)", 0.62]], "structure_Å": "Al1 0.00 0.00 2.13; C2 0.38 3.29 2.81; H3 0.02 4.28 2.46; H4 0.81 3.43 3.81; H5 -0.51 2.65 2.92; C6 1.32 2.68 1.75; N7 2.60 3.52 1.55; C8 3.18 4.06 2.85; H9 2.76 3.45 3.65; C10 4.70 3.91 2.96; H11 5.01 4.08 4.01; H12 5.23 4.65 2.34; H13 5.05 2.91 2.67; C14 2.78 5.51 3.13; H15 1.70 5.67 3.05; H16 3.09 5.80 4.15; H17 3.28 6.21 2.44; N18 1.61 1.21 1.97; C19 2.61 0.85 3.07; H20 3.55 1.38 2.83; C21 2.19 1.18 4.51; H22 2.98 0.82 5.19; H23 2.04 2.24 4.72; H24 1.25 0.66 4.77; C25 2.91 -0.65 3.05; H26 3.19 -1.01 2.04; H27 3.75 -0.87 3.72; H28 2.04 -1.25 3.38; H29 -1.50 0.87 1.68; H30 -0.38 -0.27 3.66; Al(s) 0.15 -1.41 0.03; Al(s) 2.08 0.68 0.05; Al(s) -1.83 0.70 0.01; Al(s) 0.22 2.75 -0.06; Al(s) 2.16 4.76 0.01; Al(s) 3.96 2.81 0.08"}, "doubts": ["Some of these results are doubtful; see the notes after them."], "notes_on_the_results": {"doubts": ["In DFT 1 of its 5 starts didn't stay whole, and the lowest of those became AlH2* + iPr-amd*, so this minimum may be a high and short-lived one, whose energy is no guide to how strongly the face binds it."]}, "run_times": ["a search for a fragment's poses with the learned potential PET-MAD (156 atoms): 1,797 s on 16 vCPUs (Intel Xeon).", "relaxations with a learned potential, and not DFT (156 atoms): 36 s on one shared H100.", "rev-vdW-DF2 relaxation of a slab, 6 runs (126 to 156 atoms): 69 to 728 s each on 16 vCPUs (AMD EPYC, Intel Xeon).", "rev-vdW-DF2 single point on a slab, with a search for lower electronic states, 3 runs (126 to 156 atoms): 41 to 1,480 s each on 16 vCPUs (AMD EPYC, Intel Xeon).", "r²SCAN+rVV10 single point on a slab, with a search for lower electronic states, 2 runs (126 to 156 atoms): 311 to 417 s each on 16 vCPUs (AMD EPYC, Intel Xeon).", "optB88-vdW single point on a slab, with a search for lower electronic states, 2 runs (126 to 156 atoms): 105 to 259 s each on 16 vCPUs (AMD EPYC, Intel Xeon).", "RPBE single point on a slab, with a search for lower electronic states, 2 runs (126 to 156 atoms): 92 to 196 s each on 16 vCPUs (Intel Xeon).", "rev-vdW-DF2 force constants of an adsorbate by finite differences in the DFT code, 5 runs (156 atoms): 1,038 to 1,975 s each on 16 vCPUs (AMD EPYC, Intel Xeon)."]}